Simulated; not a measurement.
{"subject": "A step of wet etching: the Si–O bond of SiF₃–OZr(OH)₃, attacked in water by OH⁻, with 3 further water molecules", "context": "The cluster is a free molecule that stands for one site of a silicate of Zr, with no lattice to hold it. A metal starts with at most four neighbours here, fewer than it has in many solids, and so may react far more easily than its film. Its levels include its uptake of water, which is taken to be fast, so they aren't like for like with a nonmetal's. It can take up only the case's own few waters, which it shares with any second metal, so it may still have too few. The etchant is met in TMAH, KOH and ammonia baths. Clusters and etchants are crossed systematically, so this needn't be a workable etch, and one step's rate isn't a film's etch rate.", "cluster_smiles": "[OH][Zr]([OH])([OH])[O:2][Si:1](F)(F)F", "etchant_smiles": "[OH-:3]", "numbered_atoms": "1 is the centre, 2 leaves it, and 3 or an atom like it attacks. Protons on N, O, S and halogens are free to move, so the names are of the starting forms.", "total_charge": -1, "method": {"search": "A learned potential (OrbMol-v2), with a correction for the solvent that we fitted to DFT, searched at random for the complexes, intermediates and saddles, with protons passing directly or by way of the other molecules. It kept only paths on which the named etchant breaks the named bond, though a water may bind the centre too, and which leave the cluster's other bonds whole. So an attack by another of the molecules, on another bond or on a capping group may be faster. It also left out structures with a further bridge to a metal, which can be much lower. Most of that search ran on a quicker network that we taught to copy the potential, which then refined the lowest. A second search tried more of the waters on each metal, and other ways of sharing them and their protons, at the minima and saddles of the likelier paths, and a third did so again at those that then seemed to decide the barrier. DFT converged those that seemed clearly lower, and ωB97M-V chose among them. B3LYP-D4 binds each of a metal's ligands about 10 kJ/mol more weakly than ωB97M-V. That, and its liking for H₃O⁺, were then allowed for in choosing those forms, the paths and the side wells. All structures are closed shells, so no path by way of radicals, or of the solid's own electrons and holes, was searched.", "structures_and_vibrations": "B3LYP-D4 in PySCF, in a C-PCM continuum of water with SMD's radii (but at least 2 Å for metals), then converged the lowest candidates, followed each saddle downhill to both its ends by relaxations in short steps, and gave the vibrations, by differences of its forces. Its basis is def2-SVP on H to F, and def2-TZVP on heavier atoms without the main groups' f functions, with diffuse functions on N, chalcogens and halogens. Every structure, vibration and energy here is from DFT or beyond. ", "energies": "Final energies are single points by PySCF, in the def2-TZVPD basis with density fitting, in SMD's continuum of water at 25 °C, with SMD18's radii for Br and I and at least 2 Å for each metal. Elements past Kr have def2's scalar-relativistic core potentials, and there is no other relativity, no spin–orbit coupling and no counterpoise correction. The second continuum is C-PCM, with 1.2 times the van der Waals radii (1.32 Å for H, and at least 2.4 Å for metals) and no surface tensions. The values in a vacuum are on the same structures. There most ions with two or more negative charges don't bind their last electrons, which only the basis holds in. CCSD(T) is a composite estimate of its basis limit in a vacuum, with ωB97M-V's solvation energy added: Hartree–Fock in quadruple zeta, MP2's correlation extrapolated from triple and quadruple zeta (both by PySCF), and Psi4's DLPNO-CCSD(T) less its local MP2 in triple zeta, with its normal cut-offs, but for a tight one on pairs and looser ones on triples. The bases are jun-cc-pV(n+d)Z for H, B to F and Al to Cl, cc-pwCVnZ for the d block, and aug-cc-pwCVnZ less its highest diffuse shell for the heavier p block, with core potentials from Cu on. The d block's outer cores and the heavier p block's d shells are correlated, and other cores are frozen. On 14 small reactions of ours, the local approximation was 0.014 eV (0.6% of their mean size) from canonical CCSD(T) on average, and at most 0.04 eV (3%), and bound every complex a little too weakly.", "charges_and_bond_orders": "Charges, Wiberg's bond orders (both in intrinsic atomic orbitals) and frontier levels are ωB97M-V's in SMD. Atoms are numbered by their lines in that point's own structure, and angles are in degrees.", "free_energies": "A free energy adds to each method's energy the zero-point and thermal terms of a rigid rotor and harmonic oscillator, with Grimme's free-rotor entropy for soft modes, at 1 mol/L. Each state is the lowest arrangement that was found for it, with no symmetry number or entropy of conformers, so values are for one bond. Changes of conformer and of hydrogen bonds, the moves of protons away from an intermediate's centre or within the reactants' and products' complexes, and a metal's uptake of water are all taken to be fast.", "barriers_and_rates": "The barrier is the largest rise in free energy along the path, from the separate reactants, their complex, or any intermediate that is reached before that rise's top. B3LYP-D4, with estimated thermal terms, judges which minima off the path are so reached. But where such a minimum seemed deep enough to raise the barrier, and its way in lay within about 30 kJ/mol of that top, ωB97M-V at 25 °C settles it for all methods. Every method's barrier is along the path that is lowest by ωB97M-V, which needn't be its own lowest. Rates are Eyring's, with no tunnelling or recrossing. The continuum is that of pure water at 25 °C at every temperature, which is a rough stand-in for a hot or concentrated bath, and its own entropy is counted in the energy. Bringing molecules together costs a gas's entropy here, so a barrier from the separate reactants probably grows too fast with temperature, by roughly 15 kJ/mol in 100 K, and these rates give no reliable activation energy."}, "known_errors": "These calculations missed their check against measurements, in every method. On 31 measured rates of molecules in water, ωB97M-V's barriers are 13 kJ/mol (17%) off on average, which is over a hundredfold in rate. It orders 49 of 53 clearly different pairs of molecules' rates rightly, but its differences are about as far off as the measured ones are large. Against 19 etch rates of Si, Ge and their compounds, each taken as one site's barrier, it's 27 kJ/mol (30%) off, and orders only 16 of 21 clear pairs rightly, so it doesn't predict selectivities. Its 22 activation energies are 30 kJ/mol (51%) too low on average. No molecule tested an oxidation, fluoride's attack on Si, or any bond of Si or Ge but Si–O, and nothing tested HfO₂, ZrO₂, a low-k film or any III–V compound but AlN. For Si–O bonds, ωB97M-V's barriers are 13 kJ/mol (19%) too high on average for four methylsiloxanes with H₃O⁺ and OH⁻, but 30 (30%) too low against six etch rates of silica. Water's own path also runs in such a bath, so a barrier above water's doesn't mean that this etchant slows the step. In our own tests, three new searches in place of the one, with an earlier and less thorough way of following them up, moved 102 barriers by 4 kJ/mol (6%) on average, 13 of them by over 10, and by at most 26. Converging and vibrating the structures again in a triple-zeta basis on every atom moved 21 smaller cases' barriers by 1.2 kJ/mol (1.4%) on average, and by at most 4. The forces leave out the grid's response. Adding it, on a finer grid, moved 34 structures' free energies by 0.3 kJ/mol on average (0.4% of a typical barrier), and by at most 3.", "separate_reactants": {"about": "The zero of every level is the cluster alone at 1 mol/L, and the etchant together with its waters at 1 mol/L, each in the continuum. Its metal has taken up no more water there, so the other levels include any that it then binds.", "cluster": {"centre": "Si6", "centre's_charge": 2.12, "centre's_neighbours": [{"atoms": "Si6–O5", "group": "O(Zr), which leaves", "length_ang": 1.564, "bond_order": 0.9, "charge": -0.98, "hydrogen_bonds_accepted": 0}, {"atoms": "Si6–F7", "group": "F", "length_ang": 1.594, "bond_order": 0.64, "charge": -0.58, "hydrogen_bonds_accepted": 0, "angle_from_the_leaving_atom": 114}, {"atoms": "Si6–F8", "group": "F", "length_ang": 1.594, "bond_order": 0.64, "charge": -0.58, "hydrogen_bonds_accepted": 0, "angle_from_the_leaving_atom": 113}, {"atoms": "Si6–F9", "group": "F", "length_ang": 1.594, "bond_order": 0.64, "charge": -0.58, "hydrogen_bonds_accepted": 0, "angle_from_the_leaving_atom": 113}], "highest_filled_eV": -11.556, "lowest_empty_eV": 0.479}, "etchant_with_its_waters": {"molecules": "OH⁻ + 3 H₂O", "highest_filled_eV": -9.85}}, "mechanism": "associative: the centre takes a new group, and the bond breaks afterwards", "lowest_path_found": [{"point": "the reactants' complex", "molecules": "SiZrH₆O₆F₃⁻ + 2 H₂O", "free_energy_at_25_C_kJ_per_mol": {"ωB97M-V": -79.1, "PBE0-D3(BJ)": -60.4, "r²SCAN-D4": -75.8, "LC-ωPBE-D3(BJ)": -68.0, "ωB97M-V in C-PCM": -112.8}, "energy_without_thermal_terms_by_ωB97M-V_kJ_per_mol": -162.2, "centre": "Si6", "centre's_charge": 2.08, "centre's_neighbours": [{"atoms": "Si6–O5", "group": "O(Zr), which leaves", "length_ang": 1.552, "bond_order": 0.97, "charge": -1.01, "hydrogen_bonds_accepted": 0}, {"atoms": "Si6–F7", "group": "F", "length_ang": 1.6, "bond_order": 0.64, "charge": -0.58, "hydrogen_bonds_accepted": 0, "angle_from_the_leaving_atom": 114}, {"atoms": "Si6–F8", "group": "F", "length_ang": 1.604, "bond_order": 0.62, "charge": -0.58, "hydrogen_bonds_accepted": 0, "angle_from_the_leaving_atom": 115}, {"atoms": "Si6–F9", "group": "F", "length_ang": 1.604, "bond_order": 0.62, "charge": -0.58, "hydrogen_bonds_accepted": 0, "angle_from_the_leaving_atom": 115}], "imaginary_modes_counted_as_real_per_cm": ["11i"]}, {"point": "saddle 1", "what": "Between the two ends of its descents, Si6–O12 forms and H18 moves from O12 to O11.", "unstable_mode_per_cm": "177i", "that_mode_mostly_changes": ["Si6–O12"], "free_energy_at_25_C_kJ_per_mol": {"ωB97M-V": -56.8, "PBE0-D3(BJ)": -34.4, "r²SCAN-D4": -53.0, "LC-ωPBE-D3(BJ)": -45.3, "ωB97M-V in C-PCM": -88.3}, "energy_without_thermal_terms_by_ωB97M-V_kJ_per_mol": -144.7, "centre": "Si6", "centre's_charge": 2.02, "centre's_neighbours": [{"atoms": "Si6–O5", "group": "O(Zr), which leaves", "length_ang": 1.58, "bond_order": 0.89, "charge": -1.01, "hydrogen_bonds_accepted": 0}, {"atoms": "Si6–F7", "group": "F", "length_ang": 1.619, "bond_order": 0.61, "charge": -0.59, "hydrogen_bonds_accepted": 0, "angle_from_the_leaving_atom": 121}, {"atoms": "Si6–F8", "group": "F", "length_ang": 1.617, "bond_order": 0.61, "charge": -0.59, "hydrogen_bonds_accepted": 0, "angle_from_the_leaving_atom": 122}, {"atoms": "Si6–F9", "group": "F", "length_ang": 1.653, "bond_order": 0.57, "charge": -0.62, "hydrogen_bonds_accepted": 0, "angle_from_the_leaving_atom": 102}, {"atoms": "Si6–O12", "group": "OH₂", "length_ang": 2.194, "bond_order": 0.25, "charge": -0.72, "hydrogen_bonds_accepted": 1, "angle_from_the_leaving_atom": 85}], "other_changing_bonds": [{"atoms": "O11–H18", "length_ang": 1.483, "bond_order": 0.21}, {"atoms": "O12–H18", "length_ang": 1.041, "bond_order": 0.63}]}, {"point": "intermediate 1", "what": "an adduct", "molecules": "SiZrH₈O₇F₃⁻ + H₂O", "free_energy_at_25_C_kJ_per_mol": {"ωB97M-V": -99.0, "PBE0-D3(BJ)": -76.7, "r²SCAN-D4": -92.9, "LC-ωPBE-D3(BJ)": -91.1, "ωB97M-V in C-PCM": -129.0}, "energy_without_thermal_terms_by_ωB97M-V_kJ_per_mol": -188.9, "centre": "Si6", "centre's_charge": 1.97, "centre's_neighbours": [{"atoms": "Si6–O5", "group": "O(Zr), which leaves", "length_ang": 1.623, "bond_order": 0.78, "charge": -0.97, "hydrogen_bonds_accepted": 0}, {"atoms": "Si6–F7", "group": "F", "length_ang": 1.647, "bond_order": 0.58, "charge": -0.61, "hydrogen_bonds_accepted": 0, "angle_from_the_leaving_atom": 119}, {"atoms": "Si6–F8", "group": "F", "length_ang": 1.758, "bond_order": 0.44, "charge": -0.63, "hydrogen_bonds_accepted": 1, "angle_from_the_leaving_atom": 93}, {"atoms": "Si6–F9", "group": "F", "length_ang": 1.717, "bond_order": 0.5, "charge": -0.66, "hydrogen_bonds_accepted": 0, "angle_from_the_leaving_atom": 94}, {"atoms": "Si6–O11", "group": "OH", "length_ang": 1.687, "bond_order": 0.66, "charge": -0.89, "hydrogen_bonds_accepted": 1, "angle_from_the_leaving_atom": 122}]}, {"point": "saddle 2", "what": "Between the two ends of its descents, H17 moves from O11 to O5 and H18 moves from O13 to O11.", "unstable_mode_per_cm": "1002i", "that_mode_mostly_changes": ["O5–H17", "O11–H17", "O13–H18", "O11–H18"], "free_energy_at_25_C_kJ_per_mol": {"ωB97M-V": -55.2, "PBE0-D3(BJ)": -39.9, "r²SCAN-D4": -62.3, "LC-ωPBE-D3(BJ)": -52.1, "ωB97M-V in C-PCM": -84.2}, "energy_without_thermal_terms_by_ωB97M-V_kJ_per_mol": -135.5, "centre": "Si6", "centre's_charge": 1.98, "centre's_neighbours": [{"atoms": "Si6–O5", "group": "O(Zr), which leaves", "length_ang": 1.651, "bond_order": 0.7, "charge": -0.94, "hydrogen_bonds_accepted": 1}, {"atoms": "Si6–F7", "group": "F", "length_ang": 1.745, "bond_order": 0.45, "charge": -0.63, "hydrogen_bonds_accepted": 1, "angle_from_the_leaving_atom": 92}, {"atoms": "Si6–F8", "group": "F", "length_ang": 1.644, "bond_order": 0.59, "charge": -0.6, "hydrogen_bonds_accepted": 0, "angle_from_the_leaving_atom": 117}, {"atoms": "Si6–F9", "group": "F", "length_ang": 1.714, "bond_order": 0.5, "charge": -0.66, "hydrogen_bonds_accepted": 0, "angle_from_the_leaving_atom": 94}, {"atoms": "Si6–O12", "group": "OH", "length_ang": 1.674, "bond_order": 0.7, "charge": -0.91, "hydrogen_bonds_accepted": 1, "angle_from_the_leaving_atom": 120}], "other_changing_bonds": [{"atoms": "O5–H17", "length_ang": 1.241, "bond_order": 0.38}, {"atoms": "O11–H17", "length_ang": 1.18, "bond_order": 0.45}, {"atoms": "O11–H18", "length_ang": 1.115, "bond_order": 0.52}, {"atoms": "O13–H18", "length_ang": 1.335, "bond_order": 0.32}]}, {"point": "intermediate 2", "what": "an adduct", "molecules": "SiZrH₈O₇F₃⁻ + H₂O", "free_energy_at_25_C_kJ_per_mol": {"ωB97M-V": -78.4, "PBE0-D3(BJ)": -55.4, "r²SCAN-D4": -74.2, "LC-ωPBE-D3(BJ)": -68.9, "ωB97M-V in C-PCM": -104.3}, "energy_without_thermal_terms_by_ωB97M-V_kJ_per_mol": -173.3, "centre": "Si6", "centre's_charge": 2.0, "centre's_neighbours": [{"atoms": "Si6–O5", "group": "OH(Zr), which leaves", "length_ang": 1.68, "bond_order": 0.65, "charge": -0.87, "hydrogen_bonds_accepted": 0}, {"atoms": "Si6–F7", "group": "F", "length_ang": 1.69, "bond_order": 0.52, "charge": -0.65, "hydrogen_bonds_accepted": 0, "angle_from_the_leaving_atom": 92}, {"atoms": "Si6–F8", "group": "F", "length_ang": 1.64, "bond_order": 0.59, "charge": -0.6, "hydrogen_bonds_accepted": 0, "angle_from_the_leaving_atom": 118}, {"atoms": "Si6–F9", "group": "F", "length_ang": 1.737, "bond_order": 0.46, "charge": -0.62, "hydrogen_bonds_accepted": 1, "angle_from_the_leaving_atom": 89}, {"atoms": "Si6–O12", "group": "OH", "length_ang": 1.664, "bond_order": 0.71, "charge": -0.92, "hydrogen_bonds_accepted": 0, "angle_from_the_leaving_atom": 122}]}, {"point": "saddle 3", "what": "Between the two ends of its descents, Si6–O11 forms and H23 moves from O11 to O13.", "unstable_mode_per_cm": "76i", "that_mode_mostly_changes": ["Si6–O11"], "free_energy_at_25_C_kJ_per_mol": {"ωB97M-V": -56.4, "PBE0-D3(BJ)": -32.0, "r²SCAN-D4": -50.9, "LC-ωPBE-D3(BJ)": -47.9, "ωB97M-V in C-PCM": -83.0}, "energy_without_thermal_terms_by_ωB97M-V_kJ_per_mol": -146.9, "centre": "Si6", "centre's_charge": 2.0, "centre's_neighbours": [{"atoms": "Si6–O5", "group": "OH(Zr), which leaves", "length_ang": 1.747, "bond_order": 0.56, "charge": -0.85, "hydrogen_bonds_accepted": 0}, {"atoms": "Si6–F7", "group": "F", "length_ang": 1.663, "bond_order": 0.57, "charge": -0.61, "hydrogen_bonds_accepted": 0, "angle_from_the_leaving_atom": 88}, {"atoms": "Si6–F8", "group": "F", "length_ang": 1.635, "bond_order": 0.58, "charge": -0.61, "hydrogen_bonds_accepted": 0, "angle_from_the_leaving_atom": 98}, {"atoms": "Si6–F9", "group": "F", "length_ang": 1.688, "bond_order": 0.54, "charge": -0.63, "hydrogen_bonds_accepted": 0, "angle_from_the_leaving_atom": 167}, {"atoms": "Si6–O11", "group": "OH₂", "length_ang": 3.102, "bond_order": 0.04, "charge": -0.83, "hydrogen_bonds_accepted": 0, "angle_from_the_leaving_atom": 80}, {"atoms": "Si6–O12", "group": "OH", "length_ang": 1.687, "bond_order": 0.66, "charge": -0.87, "hydrogen_bonds_accepted": 1, "angle_from_the_leaving_atom": 88}]}, {"point": "intermediate 3", "what": "an adduct", "molecules": "SiZrH₁₀O₈F₃⁻", "free_energy_at_25_C_kJ_per_mol": {"ωB97M-V": -87.6, "PBE0-D3(BJ)": -62.7, "r²SCAN-D4": -83.1, "LC-ωPBE-D3(BJ)": -83.1, "ωB97M-V in C-PCM": -117.9}, "energy_without_thermal_terms_by_ωB97M-V_kJ_per_mol": -179.5, "centre": "Si6", "centre's_charge": 1.93, "centre's_neighbours": [{"atoms": "Si6–O5", "group": "OH(Zr), which leaves", "length_ang": 1.85, "bond_order": 0.45, "charge": -0.83, "hydrogen_bonds_accepted": 0}, {"atoms": "Si6–F7", "group": "F", "length_ang": 1.713, "bond_order": 0.5, "charge": -0.66, "hydrogen_bonds_accepted": 0, "angle_from_the_leaving_atom": 87}, {"atoms": "Si6–F8", "group": "F", "length_ang": 1.71, "bond_order": 0.51, "charge": -0.66, "hydrogen_bonds_accepted": 0, "angle_from_the_leaving_atom": 177}, {"atoms": "Si6–F9", "group": "F", "length_ang": 1.718, "bond_order": 0.5, "charge": -0.66, "hydrogen_bonds_accepted": 0, "angle_from_the_leaving_atom": 88}, {"atoms": "Si6–O11", "group": "OH", "length_ang": 1.778, "bond_order": 0.53, "charge": -0.88, "hydrogen_bonds_accepted": 1, "angle_from_the_leaving_atom": 91}, {"atoms": "Si6–O12", "group": "OH", "length_ang": 1.764, "bond_order": 0.54, "charge": -0.88, "hydrogen_bonds_accepted": 1, "angle_from_the_leaving_atom": 89}]}, {"point": "saddle 4", "what": "Between the two ends of its descents, Si6–O5 breaks.", "unstable_mode_per_cm": "89i", "that_mode_mostly_changes": ["O5–Si6"], "free_energy_at_25_C_kJ_per_mol": {"ωB97M-V": -56.1, "PBE0-D3(BJ)": -30.5, "r²SCAN-D4": -50.6, "LC-ωPBE-D3(BJ)": -46.0, "ωB97M-V in C-PCM": -86.0}, "energy_without_thermal_terms_by_ωB97M-V_kJ_per_mol": -146.7, "centre": "Si6", "centre's_charge": 1.99, "centre's_neighbours": [{"atoms": "Si6–O5", "group": "OH(Zr), which leaves", "length_ang": 2.934, "bond_order": 0.06, "charge": -0.9, "hydrogen_bonds_accepted": 0}, {"atoms": "Si6–F7", "group": "F", "length_ang": 1.692, "bond_order": 0.53, "charge": -0.64, "hydrogen_bonds_accepted": 0, "angle_from_the_leaving_atom": 80}, {"atoms": "Si6–F8", "group": "F", "length_ang": 1.641, "bond_order": 0.58, "charge": -0.61, "hydrogen_bonds_accepted": 0, "angle_from_the_leaving_atom": 172}, {"atoms": "Si6–F9", "group": "F", "length_ang": 1.663, "bond_order": 0.56, "charge": -0.62, "hydrogen_bonds_accepted": 0, "angle_from_the_leaving_atom": 71}, {"atoms": "Si6–O11", "group": "OH", "length_ang": 1.726, "bond_order": 0.6, "charge": -0.89, "hydrogen_bonds_accepted": 1, "angle_from_the_leaving_atom": 87}, {"atoms": "Si6–O12", "group": "OH", "length_ang": 1.708, "bond_order": 0.64, "charge": -0.89, "hydrogen_bonds_accepted": 1, "angle_from_the_leaving_atom": 79}]}, {"point": "the products' complex", "molecules": "ZrH₈O₆ + SiH₂O₂F₃⁻", "free_energy_at_25_C_kJ_per_mol": {"ωB97M-V": -88.3, "PBE0-D3(BJ)": -65.2, "r²SCAN-D4": -82.5, "LC-ωPBE-D3(BJ)": -78.3, "ωB97M-V in C-PCM": -115.0}, "energy_without_thermal_terms_by_ωB97M-V_kJ_per_mol": -177.9, "centre": "Si6", "centre's_charge": 2.0, "centre's_neighbours": [{"atoms": "Si6–O5", "group": "OH(Zr), which leaves", "length_ang": 3.709, "bond_order": 0, "charge": -0.89, "hydrogen_bonds_accepted": 0}, {"atoms": "Si6–F7", "group": "F", "length_ang": 1.638, "bond_order": 0.59, "charge": -0.6, "hydrogen_bonds_accepted": 0}, {"atoms": "Si6–F8", "group": "F", "length_ang": 1.705, "bond_order": 0.51, "charge": -0.65, "hydrogen_bonds_accepted": 0}, {"atoms": "Si6–F9", "group": "F", "length_ang": 1.714, "bond_order": 0.47, "charge": -0.61, "hydrogen_bonds_accepted": 1}, {"atoms": "Si6–O11", "group": "OH", "length_ang": 1.669, "bond_order": 0.69, "charge": -0.9, "hydrogen_bonds_accepted": 1}, {"atoms": "Si6–O12", "group": "OH", "length_ang": 1.675, "bond_order": 0.68, "charge": -0.88, "hydrogen_bonds_accepted": 1}]}], "barrier": {"at_25_C_kJ_per_mol": {"ωB97M-V": 43.9, "PBE0-D3(BJ)": 46.2, "r²SCAN-D4": 42.4, "LC-ωPBE-D3(BJ)": 45.1, "ωB97M-V in C-PCM": 46.0}, "range_over_the_methods_kJ_per_mol": 3.8, "that_range_as_percent_of_ωB97M-V's_barrier": 9, "by_ωB97M-V_it_runs": "from intermediate 1 to saddle 2", "its_parts_by_ωB97M-V_kJ_per_mol": {"energy_in_a_vacuum": 29.4, "the_continuum": 23.9, "zero_point_energy": -14.6, "thermal_enthalpy": -4.9, "minus_T_times_entropy": 10.1}, "the_same_rise_by_the_structures'_B3LYP-D4_kJ_per_mol": 41.8}, "rates": [{"celsius": 25, "barrier_by_ωB97M-V_kJ_per_mol": 43.9, "log10_of_the_rate_per_second_with_1_mol_per_L_of_etchant": {"ωB97M-V": 5.1, "PBE0-D3(BJ)": 4.7, "r²SCAN-D4": 5.4, "LC-ωPBE-D3(BJ)": 4.9, "ωB97M-V in C-PCM": 4.7}}, {"celsius": 80, "barrier_by_ωB97M-V_kJ_per_mol": 45.5, "log10_of_the_rate_per_second_with_1_mol_per_L_of_etchant": {"ωB97M-V": 6.1, "PBE0-D3(BJ)": 5.9, "r²SCAN-D4": 6.5, "LC-ωPBE-D3(BJ)": 6.1, "ωB97M-V in C-PCM": 5.9}}], "another_path": {"mechanism": "associative: the centre takes a new group, and the bond breaks afterwards", "points": ["the reactants' complex", "saddle 1", "intermediate 1", "saddle 2", "intermediate 2", {"point": "saddle 5", "what": "Between the two ends of its descents, Si6–O5 breaks and H19 moves from O11 to O1.", "unstable_mode_per_cm": "97i", "that_mode_mostly_changes": ["O5–Si6"], "free_energy_at_25_C_kJ_per_mol": {"ωB97M-V": -34.7, "PBE0-D3(BJ)": -14.8, "r²SCAN-D4": -34.5, "LC-ωPBE-D3(BJ)": -24.1, "ωB97M-V in C-PCM": -61.6}, "energy_without_thermal_terms_by_ωB97M-V_kJ_per_mol": -122.5, "centre": "Si6", "centre's_charge": 1.99, "centre's_neighbours": [{"atoms": "Si6–O5", "group": "OH(Zr), which leaves", "length_ang": 2.295, "bond_order": 0.23, "charge": -0.85, "hydrogen_bonds_accepted": 0}, {"atoms": "Si6–F7", "group": "F", "length_ang": 1.624, "bond_order": 0.6, "charge": -0.6, "hydrogen_bonds_accepted": 0, "angle_from_the_leaving_atom": 79}, {"atoms": "Si6–F8", "group": "F", "length_ang": 1.657, "bond_order": 0.56, "charge": -0.63, "hydrogen_bonds_accepted": 0, "angle_from_the_leaving_atom": 168}, {"atoms": "Si6–F9", "group": "F", "length_ang": 1.62, "bond_order": 0.6, "charge": -0.59, "hydrogen_bonds_accepted": 0, "angle_from_the_leaving_atom": 80}, {"atoms": "Si6–O11", "group": "O", "length_ang": 1.577, "bond_order": 0.96, "charge": -1.08, "hydrogen_bonds_accepted": 2, "angle_from_the_leaving_atom": 87}], "other_changing_bonds": [{"atoms": "O1–H19", "length_ang": 1.034, "bond_order": 0.64}, {"atoms": "O11–H19", "length_ang": 1.504, "bond_order": 0.19}]}, "the products' complex"], "barrier_at_25_C_kJ_per_mol": {"ωB97M-V": 64.3, "PBE0-D3(BJ)": 61.9, "r²SCAN-D4": 58.4, "LC-ωPBE-D3(BJ)": 67.0, "ωB97M-V in C-PCM": 67.3}}, "net_reaction": {"about": "That bond's reaction with the neutral reagent, between separate molecules in the continuum with no explicit water, each at 1 mol/L but for water, which is pure. Against eight measured equilibria, ωB97M-V's net reactions are 28 kJ/mol (109%) too favourable for the four in which HF replaces a borate's OH, and 6 (47%) off on average for the rest.", "smiles": "O + [OH][Zr]([OH])([OH])[O][Si](F)(F)F >> O[Si](F)(F)F + [OH][Zr]([OH])([OH])[OH]", "free_energy_at_25_C_kJ_per_mol": {"ωB97M-V": 25.9, "PBE0-D3(BJ)": 25.8, "r²SCAN-D4": 23.3, "LC-ωPBE-D3(BJ)": 28.2, "CCSD(T)": 27.8, "ωB97M-V in C-PCM": 22.2}, "energy_without_thermal_terms_by_ωB97M-V_kJ_per_mol": 49.6}, "starts_in_the_search": 9958, "series": ["SiF₃ bound to a metal through O, in which what changes is the group that leaves", "SiF₃–OZr(OH)₃ with each etchant"], "structures_ang": {"the separate cluster": ["O -0.303 1.540 -2.015", "Zr -0.789 0.687 -0.309", "O -1.140 2.047 1.068", "O -2.361 -0.472 -0.546", "O 0.768 -0.471 0.300", "Si 1.858 -1.507 0.729", "F 2.170 -2.601 -0.387", "F 3.264 -0.834 1.065", "F 1.464 -2.335 2.033", "H -0.682 1.417 -2.898", "H -1.049 3.010 1.025", "H -3.201 -0.481 -0.064"], "the reactants' complex": ["O 1.157 -0.218 -2.996", "Zr 1.053 -0.028 -0.988", "O 3.042 0.139 -0.729", "O 0.813 0.189 1.347", "O -1.082 -0.189 -0.949", "Si -2.508 -0.209 -0.335", "F -3.679 -0.407 -1.407", "F -2.763 -1.375 0.736", "F -2.920 1.128 0.450", "O 0.700 2.056 -0.881", "O -0.133 -2.315 1.916", "O -0.461 2.606 1.437", "O 1.011 -2.078 -0.464", "H 0.419 -0.284 -3.617", "H 3.664 0.220 0.004", "H 0.287 0.985 1.602", "H 1.464 2.635 -1.011", "H -0.074 2.518 0.516", "H -1.092 -2.312 1.770", "H 0.264 -2.359 0.995", "H -1.411 2.453 1.319", "H 1.857 -2.549 -0.470", "H 0.392 -0.605 1.756"], "saddle 1": ["O -2.884 -0.518 -1.097", "Zr -1.179 0.585 -0.919", "O -2.045 2.351 -0.362", "O 0.784 1.848 -0.515", "O -0.916 -0.181 1.027", "Si -0.551 -1.308 2.073", "F -0.800 -2.875 1.746", "F 0.608 -1.096 3.180", "F -1.794 -1.194 3.156", "O -1.078 1.149 -2.895", "O 0.291 -0.887 -1.404", "O 1.208 -1.645 0.806", "O 2.668 0.659 0.986", "H -3.393 -0.527 -1.920", "H -1.650 3.217 -0.199", "H 1.509 1.433 0.031", "H -0.613 0.650 -3.579", "H 0.904 -1.424 -0.164", "H 0.908 -0.754 -2.136", "H 1.576 -2.542 0.811", "H 3.518 0.577 0.527", "H 2.284 -0.250 0.988", "H 0.645 2.732 -0.143"], "intermediate 1": ["O 1.248 0.156 3.052", "Zr -0.230 0.457 1.688", "O -1.696 -0.371 2.828", "O 0.001 -1.777 0.954", "O 1.004 0.715 0.106", "Si 1.800 0.393 -1.270", "F 3.419 0.100 -1.196", "F 1.569 -1.342 -1.102", "F 2.150 2.039 -1.611", "O -0.694 2.391 2.074", "O 1.003 0.243 -2.750", "O -1.480 -0.796 -2.312", "O -1.867 0.449 0.014", "H 2.174 0.358 2.862", "H -2.247 -1.160 2.743", "H -0.810 -2.268 0.751", "H 0.947 1.080 -3.235", "H -1.390 -1.754 -2.195", "H -0.574 -0.481 -2.557", "H -1.737 -0.049 -0.844", "H -0.371 3.140 1.555", "H -2.767 0.248 0.313", "H 0.548 -1.772 0.131"], "saddle 2": ["O -1.866 -0.622 1.050", "Zr -0.584 1.241 0.339", "O -2.046 2.289 1.251", "O 0.576 0.979 1.980", "O 0.512 -0.481 -0.491", "Si 1.485 -1.653 0.148", "F 0.192 -2.282 1.136", "F 1.503 -3.109 -0.617", "F 2.840 -1.191 -0.795", "O 0.474 2.725 -0.530", "O -0.226 -0.440 -2.775", "O 2.328 -1.374 1.567", "O -1.694 1.026 -1.529", "H -2.323 -0.523 1.899", "H -2.785 1.988 1.795", "H 1.251 0.295 2.122", "H 0.268 -0.533 -1.707", "H -0.992 0.258 -2.364", "H 0.367 0.076 -3.345", "H 3.222 -1.035 1.416", "H -1.233 -1.371 1.160", "H -2.611 0.719 -1.485", "H 1.342 3.021 -0.223"], "intermediate 2": ["O -1.977 -1.225 1.035", "Zr -0.516 -1.228 -0.806", "O -1.669 -2.607 -1.703", "O -1.545 0.442 -1.303", "O 0.610 0.345 0.643", "Si 0.224 1.810 1.368", "F 1.626 2.536 0.767", "F 0.752 2.061 2.900", "F -1.198 1.077 2.044", "O 0.987 -0.984 -2.196", "O 2.963 -0.058 -0.624", "O -0.709 2.956 0.603", "O 0.608 -2.504 0.306", "H -1.811 -0.399 1.548", "H -2.499 -2.428 -2.167", "H -1.539 1.362 -1.006", "H 1.539 0.316 0.286", "H 2.360 -0.403 -1.338", "H 3.368 0.740 -0.993", "H -1.655 2.899 0.803", "H -1.832 -1.957 1.656", "H 1.084 -2.346 1.131", "H 0.829 -0.405 -2.957"], "saddle 3": ["O 2.086 1.424 2.593", "Zr 0.999 0.217 1.377", "O 1.835 0.986 -0.651", "O 2.539 -1.105 1.192", "O -0.195 -1.130 -0.137", "Si -1.018 -1.169 -1.678", "F -2.285 -1.935 -0.921", "F -0.176 -2.405 -2.340", "F -2.043 -0.942 -3.000", "O -0.120 -0.723 2.768", "O -2.721 0.963 -0.202", "O -0.237 0.278 -2.054", "O -0.360 1.709 0.895", "H 1.736 2.273 2.897", "H 2.629 0.532 -0.970", "H 3.171 -1.262 0.480", "H -0.930 -1.234 2.637", "H -3.081 0.262 0.360", "H -0.449 -1.901 0.393", "H 1.115 0.797 -1.322", "H -0.508 0.678 -2.892", "H -0.120 2.468 0.346", "H -1.863 1.218 0.232"], "intermediate 3": ["O -2.740 -0.655 1.885", "Zr -1.164 -1.096 0.726", "O -1.812 0.561 -0.723", "O -0.182 0.669 1.784", "O 0.651 -0.756 -0.479", "Si 1.780 0.529 -1.184", "F 1.747 -0.365 -2.644", "F 2.849 1.663 -1.886", "F 3.113 -0.421 -0.661", "O -0.214 -2.451 1.862", "O 1.788 1.396 0.368", "O 0.364 1.453 -1.686", "O -2.013 -2.397 -0.556", "H -2.912 0.113 2.447", "H -2.349 1.274 -0.346", "H -0.739 1.425 2.020", "H 0.685 -2.798 1.786", "H 0.629 1.032 1.261", "H 0.946 -1.619 -0.807", "H -0.981 0.996 -1.141", "H 0.481 2.403 -1.545", "H -2.527 -2.177 -1.345", "H 2.601 1.222 0.862"], "saddle 4": ["O -2.522 -0.336 2.005", "Zr -1.168 -1.260 0.781", "O -1.605 0.606 -0.530", "O 0.368 0.149 1.858", "O 0.370 -1.298 -0.582", "Si 1.960 1.023 -1.414", "F 2.190 0.017 -2.755", "F 3.007 2.176 -1.933", "F 2.926 -0.021 -0.554", "O -0.521 -2.703 2.046", "O 1.531 1.734 0.099", "O 0.424 1.450 -2.026", "O -2.502 -2.402 -0.224", "H -2.662 0.601 2.194", "H -2.054 1.369 -0.137", "H 0.019 0.701 2.573", "H 0.156 -2.585 2.726", "H 0.846 0.766 1.227", "H 1.248 -1.607 -0.322", "H -0.863 0.960 -1.098", "H 0.270 1.143 -2.932", "H -2.300 -2.931 -1.009", "H 0.883 2.448 0.006"], "the products' complex": ["O -2.700 -0.225 2.027", "Zr -1.268 -1.276 1.022", "O -1.624 0.426 -0.558", "O 0.127 0.403 1.941", "O 0.397 -1.590 -0.059", "Si 1.979 1.453 -1.470", "F 2.903 2.806 -1.463", "F 2.481 1.129 -3.067", "F 1.488 1.824 0.130", "O -0.824 -2.474 2.609", "O 2.619 0.019 -0.905", "O 0.376 1.570 -1.943", "O -2.538 -2.492 0.006", "H -2.790 0.718 2.215", "H -2.216 1.141 -0.280", "H -0.320 1.053 2.504", "H -0.054 -3.059 2.606", "H 0.646 0.923 1.285", "H 1.184 -1.077 -0.317", "H -0.879 0.856 -1.055", "H 0.231 1.417 -2.889", "H -2.274 -3.034 -0.750", "H 3.056 -0.512 -1.587"], "saddle 5": ["O 0.273 -1.623 0.429", "Zr -0.001 0.326 1.631", "O 1.395 -0.294 2.970", "O -1.634 -0.560 2.417", "O -0.832 0.950 -0.203", "Si -1.779 -0.184 -1.959", "F -1.670 1.317 -2.568", "F -2.693 -0.758 -3.216", "F -2.961 -0.330 -0.860", "O 1.891 0.861 0.408", "O -0.527 -1.141 -1.926", "O 1.791 0.131 -2.132", "O -0.248 2.160 2.456", "H 0.931 -0.385 -2.116", "H 2.357 -0.367 2.917", "H -1.953 -1.450 2.213", "H 1.908 0.594 -0.562", "H -0.442 1.737 -0.608", "H -0.054 -1.496 -0.544", "H 2.475 -0.511 -2.377", "H -0.158 -2.419 0.774", "H -0.811 2.848 2.075", "H 2.744 0.593 0.782"]}, "run_times": ["search by a learned potential (OrbMol-v2) plus a model of solvation, 6 runs (11 to 23 atoms): 85 to 1,918 s each on 16 vCPUs (AMD EPYC).", "convergence of saddles, with the descents to their ends, by B3LYP-D4 in C-PCM water, in PySCF, 7 runs (23 atoms): 532 to 798 s each on 8 vCPUs (AMD EPYC).", "relaxation of the lowest candidates by B3LYP-D4 in C-PCM water, in PySCF, 6 runs (12 to 23 atoms): 303 to 896 s each on 8 vCPUs (AMD EPYC).", "vibrations by B3LYP-D4 in C-PCM water, in PySCF, 11 runs (12 to 23 atoms): 173 to 1,351 s each on 16 vCPUs (AMD EPYC, Intel Xeon).", "def2-TZVPD single points in PySCF, in four functionals in SMD water, and in ωB97M-V also in C-PCM and a vacuum, 16 runs (3 to 23 atoms): 18 to 1,538 s each on 4 vCPUs (AMD EPYC, Intel Xeon).", "relaxation of the lowest candidates by B3LYP-D4 in C-PCM water, in PySCF, 4 runs (3 to 11 atoms): 16 to 136 s each on 4 vCPUs (AMD EPYC).", "vibrations by B3LYP-D4 in C-PCM water, in PySCF, 4 runs (3 to 11 atoms): 7 to 128 s each on 4 vCPUs (AMD EPYC).", "search by a learned potential (OrbMol-v2) plus a model of solvation, 3 runs (3 to 9 atoms): 10 to 228 s each on 4 vCPUs (AMD EPYC)."]}